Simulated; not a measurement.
{"material": "amorphous Zn₃₉Sn₃₄Ga₂₇ oxide", "family": "amorphous oxide semiconductors", "design": {"base": "Zn", "second": "Ga", "second_percent": 27, "third": "Sn", "third_percent": 34, "fourth": null, "fourth_percent": 0}, "nominal_atomic_percent": {"Ga": 10.91, "O": 59.6, "Sn": 13.74, "Zn": 15.76}, "method": "One cell of this glass, which learned potentials quenched from the melt and DFT then relaxed. One cell's values scatter about the glass's. Springs kept the hot anions from pairing. So fast a quench leaves more disorder than a real glass has, and the composition may really crystallise or unmix. VASP then calculated the cells in r²SCAN+rVV10 at one k-point, without spin. A cell counts as relaxed if no force is over 0.15 eV/Å. A learned potential proposes how the ions follow a strain or a field, and directions in which it slides are pinned. That can leave one cell's modulus a fifth too high. The moduli are Voigt's averages, an upper bound. Neighbours are counted within 1.32 times the cation's usual distance to its three nearest anions, and their means are over the cations. The mean bond length averages each kind of bond's median. The formation energy is from the elements' crystals and molecules, whose runs had their own cutoff and k-meshes, with no correction. The electrons' responses are plain r²SCAN's. The spectrum is of independent electrons on a finer mesh, with the empty bands raised by HSE06's shift. Tauc's line is fitted where α is 30,000 to 200,000 per cm, and no gap is given where it ends well below the cells' lowest transitions. The index is at 633 nm, from ε∞ in a finite field, with that spectrum's dispersion.", "check_against_measurements": {"summary": "Against measurements on dense films and bulk glasses of oxides and oxynitrides, this method's mean error, and its root-mean-square error in a change, were: density 1% low and 5% (45 cases); Young's modulus 18% low and 21% (29 cases); index 1% high and 3% (34 cases); dielectric constant κ 3% low and 37% (76 cases); Tauc gap 13% low and 23% (31 cases, and 1 with no value). Over amorphous materials of all sorts, they were 1% high and 2% for 50 bond lengths, and 1% high and 13% for 53 coordination numbers. No formation energy or thermal conductivity was compared.", "properties": {"density": {"bar": "met", "least_change_taken_as_resolved": "12%"}, "Young's modulus": {"bar": "missed, with an error in a change of 21% (23% among films), against a bar of 11% and 64% for predicting no change", "least_change_taken_as_resolved": "26%"}, "refractive index": {"bar": "missed, with an error in a change of 4.1% among films, against a bar of 3.5% and 19% for predicting no change", "least_change_taken_as_resolved": "7%"}, "dielectric constant κ": {"bar": "missed, with an error in a change of 37% (45% among films), against a bar of 15% and 90% for predicting no change", "least_change_taken_as_resolved": "57%"}, "mean bond length": {"bar": "missed, with an error in a change of 2.7% among films, against a bar of 2% and 22% for predicting no change", "least_change_taken_as_resolved": "4%"}, "mean coordination number": {"bar": "missed, with an error in a change of 13% (15% among films), against a bar of 10% and 69% for predicting no change", "least_change_taken_as_resolved": "17%"}}}, "atoms_in_the_cell": {"Ga": 10, "O": 59, "Sn": 14, "Zn": 16}, "density_g_per_cm3": 6.109, "youngs_modulus_gpa": 131.946, "mean_coordination": 4.95, "mean_bond_length_angstrom": 1.998, "formation_energy_ev_per_atom": -1.777, "bulk_modulus_gpa": 120.874, "shear_modulus_gpa": 50.053, "failures": [], "structure_from_the_learned_potential": {"cubic_cell_side_angstrom": 10.6, "positions_angstrom": {"Ga": [[8.1, 3.306, 3.46], [9.198, 8.23, 0.921], [3.966, 3.248, 2.582], [10.074, 5.694, 2.928], [0.061, 5.468, 10.284], [8.207, 4.137, 6.75], [7.519, 8.415, 3.431], [6.675, 10.11, 0.772], [1.31, 8.837, 0.988], [2.596, 4.209, 7.801]], "O": [[9.811, 6.588, 8.951], [1.943, 4.984, 6.049], [8.062, 9.484, 1.779], [9.907, 4.813, 6.387], [5.542, 0.791, 1.582], [2.489, 9.431, 10.203], [9.931, 3.984, 3.673], [6.646, 7.827, 5.508], [1.229, 9.708, 4.818], [8.896, 6.859, 3.856], [10.052, 7.66, 6.186], [3.912, 6.473, 10.299], [7.695, 3.948, 1.794], [7.759, 1.52, 3.19], [5.263, 2.726, 3.702], [6.753, 0.175, 9.614], [6.603, 0.592, 5.543], [7.329, 5.739, 7.142], [6.63, 7.128, 2.418], [5.93, 9.407, 3.511], [1.267, 4.518, 0.853], [9.555, 3.968, 9.838], [4.837, 5.271, 5.056], [8.452, 2.571, 7.656], [1.069, 1.627, 10.063], [8.138, 9.922, 7.294], [3.406, 7.028, 2.754], [1.424, 7.057, 0.422], [0.276, 0.922, 2.624], [5.142, 8.994, 0.655], [2.726, 4.503, 3.152], [10.302, 0.44, 8.117], [3.895, 0.395, 4.37], [4.362, 4.362, 1.134], [8.837, 9.422, 4.393], [4.678, 2.579, 7.016], [4.354, 5.292, 7.837], [0.952, 6.486, 3.889], [3.825, 1.06, 9.761], [3.694, 7.539, 5.638], [9.939, 1.626, 5.362], [1.993, 2.201, 4.803], [7.983, 8.392, 9.976], [2.562, 9.751, 2.154], [1.766, 7.834, 7.68], [10.3, 9.516, 10.569], [5.729, 7.924, 7.965], [7.413, 3.677, 5.157], [1.095, 2.9, 7.401], [6.549, 5.917, 10.129], [9.453, 6.261, 1.181], [2.283, 0.114, 7.056], [1.422, 5.333, 8.756], [4.888, 10.526, 7.482], [10.582, 8.531, 2.272], [3.346, 3.518, 9.346], [2.973, 1.807, 1.856], [6.245, 3.102, 9.574], [8.975, 1.362, 10.273]], "Sn": [[6.326, 9.475, 6.654], [5.852, 0.785, 3.657], [5.305, 6.522, 6.552], [3.798, 10.6, 0.805], [5.402, 1.504, 8.658], [0.504, 3.394, 5.402], [8.777, 10.141, 9.176], [2.063, 0.64, 3.5], [0.436, 6.374, 7.348], [10.505, 8.26, 4.271], [4.946, 4.684, 9.743], [2.96, 5.989, 4.498], [10.229, 2.4, 8.784], [2.785, 5.757, 1.338]], "Zn": [[8.301, 1.131, 6.292], [4.944, 8.062, 2.521], [5.456, 3.484, 5.49], [2.037, 0.273, 8.931], [2.249, 2.912, 0.231], [7.918, 6.626, 8.916], [5.506, 7.697, 9.888], [7.303, 5.744, 1.398], [0.521, 0.375, 6.319], [2.594, 8.948, 6.335], [3.661, 1.156, 6.155], [2.517, 7.45, 9.343], [8.344, 6.836, 5.768], [10.459, 0.813, 0.816], [7.936, 3.039, 0.092], [9.31, 0.514, 3.619]]}}, "structure_relaxed_by_dft": {"cubic_cell_side_angstrom": 10.574, "positions_angstrom": {"Ga": [[8.084, 3.282, 3.447], [9.16, 8.202, 0.928], [3.955, 3.239, 2.582], [10.062, 5.659, 2.901], [0.068, 5.47, 10.256], [8.187, 4.113, 6.747], [7.484, 8.367, 3.461], [6.665, 10.102, 0.776], [1.3, 8.812, 0.98], [2.614, 4.188, 7.777]], "O": [[9.799, 6.604, 8.92], [1.945, 4.978, 6.034], [8.038, 9.46, 1.802], [9.882, 4.807, 6.372], [5.516, 0.798, 1.586], [2.483, 9.404, 10.169], [9.919, 3.955, 3.661], [6.651, 7.793, 5.482], [1.226, 9.688, 4.799], [8.875, 6.825, 3.841], [10.039, 7.636, 6.172], [3.914, 6.469, 10.284], [7.701, 3.936, 1.781], [7.733, 1.497, 3.164], [5.26, 2.722, 3.7], [6.732, 0.187, 9.581], [6.584, 0.603, 5.532], [7.299, 5.714, 7.133], [6.589, 7.104, 2.413], [5.898, 9.379, 3.531], [1.243, 4.506, 0.881], [9.532, 3.971, 9.792], [4.82, 5.258, 5.033], [8.424, 2.543, 7.648], [1.065, 1.618, 10.038], [8.106, 9.88, 7.277], [3.38, 7.021, 2.748], [1.416, 7.031, 0.411], [0.277, 0.935, 2.619], [5.129, 8.981, 0.654], [2.71, 4.492, 3.151], [10.27, 0.427, 8.09], [3.883, 0.391, 4.359], [4.371, 4.366, 1.146], [8.815, 9.392, 4.407], [4.631, 2.603, 7.009], [4.345, 5.285, 7.82], [0.952, 6.465, 3.885], [3.815, 1.055, 9.724], [3.701, 7.536, 5.618], [9.917, 1.627, 5.34], [2.015, 2.204, 4.793], [7.93, 8.37, 9.958], [2.555, 9.722, 2.148], [1.78, 7.824, 7.651], [10.262, 9.485, 10.535], [5.708, 7.909, 7.941], [7.399, 3.673, 5.143], [1.093, 2.894, 7.382], [6.547, 5.896, 10.1], [9.422, 6.244, 1.165], [2.267, 0.13, 7.03], [1.431, 5.317, 8.742], [4.86, 10.501, 7.45], [10.551, 8.513, 2.273], [3.338, 3.512, 9.349], [2.958, 1.799, 1.85], [6.227, 3.099, 9.545], [8.946, 1.358, 10.255]], "Sn": [[6.298, 9.448, 6.619], [5.831, 0.783, 3.652], [5.299, 6.504, 6.531], [3.786, 0.001, 0.795], [5.388, 1.503, 8.622], [0.511, 3.385, 5.384], [8.747, 10.111, 9.152], [2.058, 0.638, 3.49], [0.458, 6.356, 7.328], [10.482, 8.232, 4.265], [4.935, 4.681, 9.727], [2.953, 5.986, 4.487], [10.208, 2.389, 8.761], [2.778, 5.745, 1.333]], "Zn": [[8.287, 1.114, 6.27], [4.911, 8.058, 2.51], [5.446, 3.476, 5.485], [2.029, 0.27, 8.9], [2.229, 2.905, 0.247], [7.912, 6.597, 8.888], [5.54, 7.687, 9.875], [7.272, 5.723, 1.403], [0.5, 0.349, 6.299], [2.62, 8.952, 6.318], [3.611, 1.199, 6.123], [2.54, 7.453, 9.312], [8.344, 6.778, 5.758], [10.431, 0.813, 0.819], [7.915, 3.043, 0.07], [9.28, 0.486, 3.591]]}}, "run_times": ["melt and quench on the learned potential PET-MAD-S 1.6 (with VASP's single points, to correct its pressure), 6 runs (99 to 104 atoms): 2,149 to 5,203 s each on 16 vCPUs (AMD EPYC, Intel Xeon).", "r²SCAN+rVV10 relaxation in VASP, 6 runs (99 to 104 atoms): 508 to 12,950 s each on 16 vCPUs (AMD EPYC, Intel Xeon).", "r²SCAN response to a field in VASP, 4 runs (99 to 104 atoms): 2,084 to 4,797 s each on 16 vCPUs (AMD EPYC).", "r²SCAN+rVV10 force constants in VASP, 4 runs (99 to 104 atoms): 1,933 to 2,457 s each on 16 vCPUs (AMD EPYC).", "r²SCAN+rVV10 elastic constants in VASP, 5 runs (99 to 104 atoms): 1,930 to 3,833 s each on 16 vCPUs (AMD EPYC, Intel Xeon).", "HSE06 levels in VASP, 4 runs (99 to 104 atoms): 275 to 485 s each on 16 vCPUs (AMD EPYC, Intel Xeon).", "r²SCAN optical spectrum in VASP, 4 runs (99 to 104 atoms): 1,253 to 2,471 s each on 16 vCPUs (AMD EPYC, Intel Xeon).", "r²SCAN+rVV10 elastic constants in VASP, with no result: 3,020 s on 16 vCPUs (AMD EPYC)."]}